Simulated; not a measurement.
{"formula": "Ho2Si4CN6", "space_group": "P2_1/c", "property": "point defect", "of": {"defect": "Ho vacancy", "site": ["Ho", "4e", 0.1707, 0.0669, 0.9057]}, "method": {"name": "DD-RSH-CAM supercell at one k-point, with the atoms held where r²SCAN left them after a search in PBEsol, and corrected for its size", "program": "VASP 6.6.1, with our DFT code for the band gap and the permittivities, and pydefect 0.10.1 for the correction"}, "notes": ["VASP then ran DD-RSH-CAM on seven of the defect's structures and on the perfect cell, with the atoms held. Those are the states that were stable in r²SCAN or might become so, and the hybrid hasn't tested any other charge. The valence-band top is the perfect cell's highest level, moved by r²SCAN's step from its k-point to the true top, and the gap of 5.0 eV is DD-RSH-CAM's by our DFT code. The 4f electrons of Ho are held in the core, so any band edge, level or trapping that they would bring is left out. DD-RSH-CAM's share of exact exchange falls from 100% at short range to 19% at long range, which is the inverse of the crystal's electronic permittivity, and is half way between at 0.3 Å.", "At a charge of −1 or above, the vacancy's holes can bond the anions around it in many ways. So further starting structures brought those anions together, or moved one towards the empty site. The most promising new structures, if any, were also relaxed in r²SCAN, and count where it finds them clearly lower. A still lower one isn't ruled out.", "Only the nearest neighbours are listed, so longer bonds may be left out.", "The remaining notes are on the crystal's structure and ground state.", "Ho is calculated as trivalent, with its 4f electrons held in the core, so their moment and levels are left out. Its PAW file is pslibrary's, regenerated with an added f projector that was set by agreement with VASP.", "The gap in r²SCAN is usually too narrow, but the 4f levels that are left out, above all Pr's and Tb's, can really lie inside a wide gap, and make the real one narrower still."], "caution": "Some of these results are doubtful; see the notes after them.", "values": {"host_band_gap_eV": 5.0, "stable_charges": [2, -2, -3], "further_charges_may_be_stable": true, "transition_levels": [{"charges": "+2/-2", "above_valence_band_eV": 1.04, "below_conduction_band_eV": 3.97}, {"charges": "-2/-3", "above_valence_band_eV": 2.02, "below_conduction_band_eV": 2.99}]}, "structure": {"cell": {"a": 5.901, "b": 9.9, "c": 11.839, "beta": 119.6}, "sites": [["Ho", "4e", 0.1552, 0.0877, 0.4175], ["Ho", "4e", 0.1707, 0.0669, 0.9057], ["Si", "4e", 0.1786, 0.2269, 0.6589], ["Si", "4e", 0.2974, 0.7046, 0.8234], ["Si", "4e", 0.3354, 0.7124, 0.5792], ["Si", "4e", 0.4957, 0.521, 0.2502], ["C", "4e", 0.475, 0.7089, 0.247], ["N", "4e", 0.0056, 0.2099, 0.0014], ["N", "4e", 0.021, 0.2388, 0.2466], ["N", "4e", 0.2023, 0.0532, 0.6362], ["N", "4e", 0.2561, 0.5348, 0.7769], ["N", "4e", 0.4409, 0.5445, 0.6009], ["N", "4e", 0.4598, 0.7126, 0.9902]], "relaxed_in": "r²SCAN", "starting_structure": "a calculated one from the Materials Project"}, "ground_state": {"method": "r²SCAN", "program": "our DFT code", "energy_above_hull_meV_per_atom": 0, "magnetic_order_without_4f_moments": "none"}, "notes_on_the_results": {"notes": ["Charges from +3 to −3 were calculated, in a supercell of 104 atoms whose images lie 11.5 Å apart. There, at one mean-value k-point, away from Γ, VASP relaxed 39 defect structures with PBEsol, and then, with r²SCAN, the best at each charge that the defect held. A relaxation stops, often at its first step in the second functional, once it is predicted to gain under 4 meV more in the first or 8 meV in the second, and that gain is counted. One that runs out of steps may have up to 50 meV left. The size correction (after Kumagai and Oba) uses a static permittivity of 14.0 to 18.9 by axis. Of two sites it is on the one that is lowest at a charge of −3, by 0.72 eV in PBEsol. Its other charges were started only there, and on another site its levels may differ.", "As the Fermi level rises through the gap, the defect's charge goes from +2 to −2, then −3. (+2/−2) lies 1.04 eV above the valence-band top and 3.97 eV below the conduction-band bottom. It takes more than one electron at once (negative U), and there the charge +1 lies 0.01 eV higher, 0 lies 0.43 eV higher and −1 lies 0.73 eV higher. (−2/−3) lies 2.02 eV above the valence-band top and 2.99 eV below the conduction-band bottom.", "Counting from the valence-band top, the study from r²SCAN's energies, in HSE06's gap of 4.4 eV, has (+2/−2) unsettled at 0.69 eV; (−2/−3) at 1.81 eV. That puts (−2/−3) 2.61 eV below HSE06's conduction-band bottom. That study's energy at a charge of −2 isn't plain r²SCAN's, whose self-interaction tends to spread a carrier. The trapped hole's energy is taken from its orbital, as calculated in the same structure without that carrier. Not all of that study's levels are settled.", "At a charge of −3, its 5 nearest N (at first 2.31 to 2.53 Å away) move by 0.1 to 0.6 Å outwards. At a charge of −2, with one unpaired electron and 60% of the atoms' spin on one N, its 5 nearest N (at first 2.31 to 2.53 Å away) move by 0.1 to 0.6 Å outwards. At a charge of +2, with one unpaired electron and 66% of the atoms' spin on one N, one N atom nearby moves 1.9 Å, and then has 1 N at 1.28 Å.", "At a charge of +1, DD-RSH-CAM leaves a force of 2.2 eV/Å, net of any in the perfect cell, on an atom of a localised state that misses being stable by 0.01 eV, so that state might gain up to some tenths of an eV by relaxing. With self-interaction taken out, the study in r²SCAN traps a hole 1.81 eV from the valence-band top, at a charge of −2. Methods can differ by half an eV or more on such a carrier, even on one structure."], "on_the_method": {"known_error": "This sort of defect wasn't checked systematically, but donors' levels deeper than 0.1 eV were 0.4 eV from measured ones on average, and anion vacancies' 0.2 eV."}}, "run_times": {"this_property": ["Our DFT code, r²SCAN DFPT permittivity and Born charges with their ground state (52 atoms, 16 k-points, 72-point k-mesh for the field's response in a reduced basis): 18 min on 16 vCPUs (Intel Xeon).", "Our DFT code, RPA@r²SCAN dielectric matrix at one q-point with its ground state (52 atoms, 2 k-points, 2,509 empty bands, 100 eV screening cutoff): 4.0 min on 16 vCPUs (Intel Xeon).", "Our DFT code, DD-RSH-CAM single point (52 atoms, 8 k-points): 6.8 min on 16 vCPUs (Intel Xeon).", "Our DFT code, DD-RSH-CAM's screened stand-in single point with band energies (52 atoms, 8 k-points, bands at 2 k-points): 5.9 min on 16 vCPUs (Intel Xeon).", "Our DFT code, r²SCAN single point (52 atoms, 16 k-points): 12 s on 16 vCPUs (Intel Xeon).", "Our DFT code, HSE06 single point with band energies (52 atoms, 8 k-points, bands at 2 k-points): 5.1 min on 16 vCPUs (Intel Xeon).", "Our DFT code, r²SCAN single point with band energies (52 atoms, 45 k-points, bands at 4 k-points): 22 s on 16 vCPUs (Intel Xeon).", "Our DFT code, r²SCAN DFPT Γ-point phonons, permittivity and Born charges with their ground state (52 atoms, 16 k-points, 72-point k-mesh for the field's response in a reduced basis): 91 min on 16 vCPUs (Intel Xeon).", "pydefect, finite-size charge corrections, 58 runs: 1 to 4 s each on 4 vCPUs, summing to 2.2 min.", "Its runs, timed or not, include those on the perfect crystal, and the semilocal search for the defect's structures."]}}